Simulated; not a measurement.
{"formula": "Fr3MnO4", "space_group": "Imm2", "property": "relaxed structure and formation energy", "method": {"name": "r²SCAN+U+rVV10 (U = 1.7 eV on Mn)", "program": "dft", "known_error": "On oxides and halides with a U in our tests, it missed measured formation enthalpies by 0.03 eV per atom and volumes by 2% on average."}, "notes": ["DFT took every step of the relaxation. No distortion of lower symmetry was looked for, except any that an order of spins or orbitals brings, so the crystal may be unstable against one.", "The values with spin–orbit coupling rest on a further run, with no atom moved and the spins started along c. All the others leave it out.", "The hull is built from a list of measured and predicted phases of these elements, in the same method. Most of those were relaxed by a learned potential and then loosely by DFT, which in a few left the potential's cell as it was.", "The energies of the metals with a U, and of O₂, F₂ and Cl₂, each have a shift that is fitted to measured formation enthalpies.", "A label such as Fr1 counts that element's sites, in the structure's order.", "The formation energy is relative to bcc Fr (a calculated form, as the solid has never been made), Mn's fitted energy and O₂'s fitted energy.", "Nearly all the compounds of Fr from which the hull is built are copies of like elements' compounds, so a missing competing phase is likelier than usual.", "Francium has no stable isotope, so this crystal is radioactive.", "Its gap is called direct or indirect in the zone of the magnetic cell, which is twice as large as the crystal's primitive cell and folds its bands.", "In our tests on oxides, the gap in r²SCAN with a U missed measured ones by 0.5 eV on average, and was about as often too wide as too narrow.", "r²SCAN+U+rVV10 can choose the wrong magnetic order, or give one to a crystal that really has none."], "caution": "Some of these results are doubtful; see the notes after them.", "values": {"formation_energy_eV_per_atom": -1.717, "energy_above_hull_meV_per_atom": 0, "band_gap_eV": 2.41, "gap_is_direct": true, "least_direct_gap_eV": 2.41, "density_g_per_cm3": 6.79, "volume_Å3_per_atom": 24.1, "magnetic_order": "antiferromagnetic", "kind_of_order_is_decided_in_this_method": false, "net_moment_μB_per_formula_unit": 0.0, "formation_energy_with_spin_orbit_eV_per_atom": -1.723, "band_gap_with_spin_orbit_eV": 2.39, "dimensions_of_bonding": 3, "is_polar": true, "nearest_neighbours_Å": {"Mn–O": 1.69, "Fr–O": 2.81}, "neighbours": {"Fr1": "4 O (2 at 2.81 and 2 at 3.12 Å) [FrO₄, all to one side, with angles of 80 and 155°]", "Fr2": "7 O at 2.93 to 3.39 Å [1 more O at 4.11 Å]", "Mn": "4 O (2 at 1.69 and 2 at 1.70 Å) [MnO₄ tetrahedron]", "O1": "1 Mn at 1.70 Å and 5 Fr (1 at 2.81, 2 at 3.11 and 2 at 3.39 Å)", "O2": "1 Mn at 1.69 Å and 4 Fr (1 at 2.93, 1 at 3.12 and 2 at 3.33 Å)"}, "shortest_distances_of_other_pairs_Å": {"Fr–Mn": 3.84, "Fr–Fr": 3.93}, "lowest_mixture_of_other_formulas": [{"formula": "Fr2MnO4", "space_group": "Pnma", "share_of_atoms": 0.438, "formation_energy_eV_per_atom": -1.659, "structure_is_by_analogy": true}, {"formula": "Fr2MnO3", "space_group": "Cmce", "share_of_atoms": 0.375, "formation_energy_eV_per_atom": -1.713, "structure_is_by_analogy": true}, {"formula": "Fr2O", "space_group": "R-3m", "share_of_atoms": 0.188, "formation_energy_eV_per_atom": -1.164, "structure_is_by_analogy": true}], "energy_above_that_mixture_meV_per_atom": -130}, "structure": {"cell": {"a": 6.367, "b": 8.905, "c": 6.802}, "sites": [["Fr", "2a", 0, 0, 0], ["Fr", "4d", 0, 0.2413, 0.4886], ["Mn", "2b", 0, 0.5, 0.0374], ["O", "4c", 0.2844, 0, 0.6846], ["O", "4d", 0, 0.3419, 0.8988]], "relaxed_in": "r²SCAN+U+rVV10 (U = 1.7 eV on Mn)", "before_relaxation": {"source": "a guess, made by putting other elements into another crystal's structure, with its cell estimated from like compounds, by learned potentials and a fit to DFT's volumes", "space_group": "Imm2", "cell": {"a": 6.447, "b": 9.007, "c": 6.889}, "sites": [["Fr", "2a", 0, 0, 0], ["Fr", "4d", 0, 0.2412, 0.4864], ["Mn", "2b", 0, 0.5, 0.035], ["O", "4c", 0.2816, 0, 0.6834], ["O", "4d", 0, 0.3402, 0.8931]]}}, "notes_on_the_results": {"notes": ["The lowest orders that were compared lie within 1 meV per magnetic atom of each other, so in this method the crystal would order only below about 10 K, if at all, unless other pairs of spins couple more strongly.", "An estimate puts this formula's other structure higher. It rests on a stored DFT result in the DFT code's r²SCAN+U, shifted by a fit to the scale of the DFT code's r²SCAN+U+rVV10. Only the shift depends on a structure that a learned potential relaxed.", "The relaxed crystal is itself among the listed phases, one built by analogy with a form of Cs₃MnO₄.", "The magnetic order is undecided, since the lowest states are too close to rank with confidence.", "The gap depends on the order: in r²SCAN+U+rVV10 and on the same k-points, another state, with a net moment of 2.0 μB per formula unit, has a gap that is 0.16 eV narrower.", "Occupations of the d shells' natural orbitals, out of 1 for each spin, with U = 1.7 eV on Mn: Mn, majority 0.99 × 2, 0.49 × 2, 0.48 and minority 0.39 × 2, 0.38, 0.26 × 2.", "The electrons with a U may settle in several states, and this is the lowest that a search found in this cell."]}, "run_times": {"relaxation_and_ground_state": ["r²SCAN+U+rVV10 single point, 10 runs: from 9 s (8 atoms, 48 k-points, light settings) to 1.7 min (8 atoms, 192 k-points, spin-polarised) on 4 vCPUs, summing to 8.8 min.", "r²SCAN+U+rVV10 single point, 3 runs (16 atoms, spin-polarised): from 21 s (32 k-points, light settings) to 59 s (96 k-points) on 16 vCPUs (Intel Xeon), summing to 1.8 min.", "r²SCAN+U+rVV10 search for the lowest filling of the orbitals, 2 runs (spin-polarised, light settings): 15 s (8 atoms, 16 k-points) and 48 s (16 atoms, 8 k-points) on 4 vCPUs.", "r²SCAN+U+rVV10 relaxation (8 atoms, 48 k-points, spin-polarised, 6 steps): 50 s on 16 vCPUs (Intel Xeon).", "r²SCAN+U+rVV10 single point with band energies, 4 runs (16 atoms, spin-polarised): from 40 s (18 k-points, bands at 12 k-points) to 1.9 min (96 k-points, bands at 57 k-points) on 16 vCPUs, summing to 4.8 min.", "r²SCAN+U+rVV10+SOC single point with band energies (16 atoms, 18 k-points, bands at 12 k-points): 4.6 min on 16 vCPUs (Intel Xeon).", "Together these used 3.9 vCPU-hours."]}}